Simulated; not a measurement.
{"formula": "Ca2Pd3Ga4Ge", "space_group": "P-4m2", "property": "plasma frequency and Fermi velocity", "method": {"name": "r²SCAN", "program": "The DFT code and BoltzTraP2 26.3.1", "known_error": "In our tests on 28 metals, its plasma frequencies missed the measured ones by 13% in the median and were mostly too high, most of all in the magnets Fe and FeSn, at 1.7 and 2.6 times the measured."}, "notes": ["BoltzTraP2 interpolated the bands from 693 irreducible k-points. The sums over the Fermi surface are at 300 K, without spin–orbit coupling. The plasma frequency is Drude's, unscreened. All electrons are taken to have one mean free path λ, which isn't calculated. Correlations that make electrons heavier are left out."], "structure": {"cell": {"a": 4.18, "c": 10.849}, "sites": [["Ca", "2g", 0, 0.5, 0.2508], ["Pd", "1a", 0, 0, 0], ["Pd", "2g", 0, 0.5, 0.6318], ["Ga", "1c", 0.5, 0.5, 0.5], ["Ga", "1d", 0, 0, 0.5], ["Ga", "2g", 0, 0.5, 0.8605], ["Ge", "1b", 0.5, 0.5, 0]], "relaxed_in": "r²SCAN", "starting_structure": "a calculated one from the Alexandria database"}, "values": {"plasma_frequency_eV": 4.93, "rms_fermi_velocity_1e5_m_per_s": 6.48, "resistivity_times_mean_free_path_1e-16_ohm_m2": 13.5, "lowest_plasma_frequency_eV": 2.84, "highest_plasma_frequency_eV": 5.7, "resistivity_times_mean_free_path_along_best_axis_1e-16_ohm_m2": 10.1, "resistivity_times_mean_free_path_along_worst_axis_1e-16_ohm_m2": 41.6}, "ground_state": {"method": "r²SCAN", "program": "dft", "energy_above_hull_meV_per_atom": 53, "magnetic_order": "none"}, "notes_on_the_results": {"notes": ["The plasma frequency is 5.70 eV in the ab plane and 2.84 along c, with a root mean square of 4.93. On their own k-mesh, these sums have 0.42 states per eV and atom at the Fermi level.", "The resistivity times λ is 10.1 × 10⁻¹⁶ Ω m² in the ab plane and 41.6 along c, with a harmonic mean of 13.5."]}, "run_times": {"this_property": ["r²SCAN single point with band energies (10 atoms, 256 k-points, bands at 50 k-points): 28 s on 4 vCPUs (AMD EPYC).", "r²SCAN single point with band energies, 6 runs (10 atoms, 256 k-points): from 12 s (bands at 115 k-points) to 33 s (bands at 693 k-points) on 16 vCPUs (AMD EPYC), summing to 2.3 min.", "BoltzTraP2, band interpolation and Boltzmann transport, 4 runs (10 atoms, 7 bands): from 5 s (115 irreducible k-points) to 10 s (276 irreducible k-points) on 4 vCPUs (AMD EPYC), summing to 29 s.", "Together these used 41 vCPU-minutes."]}}